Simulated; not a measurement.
{"material": "AuIn2", "structure_type": "space group Fm-3m", "space_group": "Fm-3m (225)", "method": "Plane-wave PAW DFT, on a perfect, fully ordered crystal. r²SCAN, PBEsol and RPBE each relaxed it at 0 K within its space group, and searched its primitive cell for a lower electronic or magnetic state. Each keeps its own lattice. The main method is r²SCAN, whose lattice and moments any further method takes, with no such search. Spin–orbit coupling is left out unless it's named. The linearised Boltzmann equation was solved with harmonic phonons and their couplings from density-functional perturbation theory. It leaves out thermal expansion, anharmonicity, defects, and scattering by other electrons or by spins. A mean resistivity is that of the mean conductivity. A mean free path is the Fermi surface's ρλ over the resistivity, unless it's weighted by the current.", "lab_check": "This method missed its lab check. At room temperature the main method differed from the measured phonon-limited resistivities of 10 compounds by a factor of 1.6 on average (7 too low). Studies of one compound can differ by 70%. It differed from 16 less certain values, most of which include defects' resistance, by a factor of 1.9 on average (15 too low).", "conventional_cell_by_method": {"r²SCAN": {"a_A": 6.5709}, "PBEsol": {"a_A": 6.5393}, "RPBE": {"a_A": 6.7832}}, "primitive_cell_in_r²SCAN": {"vectors_A": [[0.0, 3.2854, 3.2854], [3.2854, 0.0, 3.2854], [3.2854, 3.2854, 0.0]], "fractional_sites": [["Au", 0.0, 0.0, 0.0], ["In", 0.25, 0.25, 0.25], ["In", 0.75, 0.75, 0.75]]}, "by_method": {"r²SCAN": {"resistivity_uohm_cm": {"295 K": 7.71, "373 K": 9.79, "673 K": 17.7}, "at_295_K": {"mean_free_path_nm": 14.4, "current_weighted_mean_free_path_nm": 15.6}, "on_the_0_K_Fermi_surface": {"electron_phonon_coupling": 0.409, "transport_coupling": 0.377, "log_mean_phonon_meV": 8.11, "squared_plasma_energy_eV2": 57.0}}, "PBEsol": {"resistivity_uohm_cm": {"295 K": 7.58, "373 K": 9.63, "673 K": 17.3}, "at_295_K": {"mean_free_path_nm": 14.7, "current_weighted_mean_free_path_nm": 15.9}, "on_the_0_K_Fermi_surface": {"electron_phonon_coupling": 0.391, "transport_coupling": 0.356, "log_mean_phonon_meV": 7.97, "squared_plasma_energy_eV2": 54.5}}, "RPBE": {"resistivity_uohm_cm": {"295 K": 9.77, "373 K": 12.4, "673 K": 22.5}, "at_295_K": {"mean_free_path_nm": 12.4, "current_weighted_mean_free_path_nm": 12.9}, "on_the_0_K_Fermi_surface": {"electron_phonon_coupling": 0.446, "transport_coupling": 0.399, "log_mean_phonon_meV": 7.67, "squared_plasma_energy_eV2": 47.8}}, "r²SCAN with spin–orbit coupling": {"resistivity_uohm_cm": {"295 K": 8.55, "373 K": 10.9, "673 K": 19.7}, "at_295_K": {"mean_free_path_nm": 13.5, "current_weighted_mean_free_path_nm": 14.4}, "on_the_0_K_Fermi_surface": {"electron_phonon_coupling": 0.407, "transport_coupling": 0.381, "log_mean_phonon_meV": 8.36, "squared_plasma_energy_eV2": 51.9}}}, "mean_resistivity_at_295_K": {"range_across_methods_as_percent_of_their_mean": 26.0, "over_copper's_in_the_same_functional": {"r²SCAN": 4.65, "PBEsol": 4.67, "RPBE": 5.23, "r²SCAN with spin–orbit coupling": 5.15}}, "convergence_in_r²SCAN_at_295_K": {"meshes": {"electrons": [16, 16, 16], "phonons": [4, 4, 4], "scattering": [16, 16, 16]}, "compared_with": {"electrons": [24, 24, 24], "phonons": [6, 6, 6], "scattering": [24, 24, 24]}, "largest_change_of_the_resistivity_along_an_axis_percent": -0.2}, "run_times": ["r²SCAN relaxation of the crystal, with a search for lower electronic states, in the DFT code (3 atoms): 21 s on 32 vCPUs (AMD EPYC 9755).", "PBEsol relaxation of the crystal, with a search for lower electronic states, in the DFT code (3 atoms): 45 s on 32 vCPUs (Intel Xeon).", "RPBE relaxation of the crystal, with a search for lower electronic states, in the DFT code (3 atoms): 45 s on 32 vCPUs (Intel Xeon).", "r²SCAN phonons and phonon-limited resistivity, in the DFT code, 2 runs (3 atoms): 160 to 707 s each on 32 vCPUs (AMD EPYC).", "PBEsol phonons and phonon-limited resistivity, in the DFT code (3 atoms): 298 s on 32 vCPUs (Intel Xeon).", "RPBE phonons and phonon-limited resistivity, in the DFT code, 2 runs (3 atoms): 245 to 248 s each on 32 vCPUs (AMD EPYC 9755).", "r²SCAN with spin–orbit coupling phonons and phonon-limited resistivity, in the DFT code, 2 runs (3 atoms): 75 to 91 s each on one H100.", "r²SCAN phonons and phonon-limited resistivity, in the DFT code (3 atoms): 53 s on one H100.", "PBEsol phonons and phonon-limited resistivity, in the DFT code (3 atoms): 60 s on one H100."]}